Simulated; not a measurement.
{"formula": "Sc6GaAl3", "space_group": "P2_1/m", "property": "magnetic ground state among collinear orders", "method": {"name": "r²SCAN", "program": "dft", "known_error": "On metals with no moment on V to Ni or in an f shell in our tests, it told rightly whether a magnet has a net moment or is an antiferromagnet in 4 of 7, gave moments to 7 of 18 that have no magnetic order, and made weak magnets' moments several times too large. Its competing phases and elements may have used any of our builds. Put on one zero, their energies agreed within 0.13 meV per atom in nine of ten, but about one magnetic run in fifty ended in another state."}, "notes": ["The moments are spins alone, and a site's is that within a sphere whose radius is about 0.4 of its atom's shortest bond.", "A label such as Sc1 counts that element's sites, in the structure's order."], "caution": "Some of these results are doubtful; see the notes after them.", "structure": {"cell": {"a": 8.372, "b": 4.819, "c": 10.568, "beta": 108.31}, "sites": [["Sc", "2e", 0.0384, 0.25, 0.4169], ["Sc", "2e", 0.2559, 0.25, -0.0003], ["Sc", "2e", 0.3612, 0.25, 0.3295], ["Sc", "2e", 0.4002, 0.25, 0.6229], ["Sc", "2e", 0.6587, 0.25, 0.1937], ["Sc", "2e", 0.8385, 0.25, 0.8323], ["Ga", "2e", 0.5431, 0.25, 0.8979], ["Al", "2e", 0.1103, 0.25, 0.7154], ["Al", "2e", 0.7292, 0.25, 0.5306], ["Al", "2e", 0.9729, 0.25, 0.1246]], "relaxed_in": "r²SCAN", "starting_structure": "a calculated one from the Alexandria database"}, "values": {"magnetic_order": "antiferromagnetic", "kind_of_order_is_decided_in_this_method": false, "net_moment_μB_per_formula_unit": 0.0, "site_moments_μB": {"Sc1": [0.08, -0.08], "Sc3": [0.29, -0.29], "Sc4": [0.17, -0.17], "Sc5": [0.07, -0.07], "Sc6": [0.07, -0.07]}, "list_of_orders": [{"order": "the ground state's order (spins opposed in all of the Sc4–Sc4 pairs at 6.82 Å)", "energy_meV_per_magnetic_atom": -1.2}, {"order": "parallel spins (0.3 μB on only 1/3 of the Sc)", "energy_meV_per_magnetic_atom": 0}, {"order": "spins opposed in all of the Sc5–Sc5 pairs at 4.77 Å and none of the Sc4–Sc4 pairs at 6.82 Å", "energy_meV_per_magnetic_atom": 0.1}]}, "ground_state": {"method": "r²SCAN", "program": "dft", "energy_above_hull_meV_per_atom": 47}, "notes_on_the_results": {"notes": ["By their coarse meshes of k-points, the list's energies can be several meV off.", "The magnetic order is undecided, since the lowest states are too close to rank with confidence. One of them has a net moment of 1.1 μB per formula unit, and the values are for another. Spins are parallel out to 5.68 Å, and opposed in all of the Sc4–Sc4 pairs at 6.82 Å and in all of the Sc3–Sc4 pairs at 6.98 Å. The spins form (100) layers 1.9 to 6.1 Å apart, two up and two down. DFT often gives a metal weak moments that the real one lacks, so this one's may not be real.", "This is the lowest state found from ten collinear starts. The list's distances and energies, per magnetic atom, are from rougher runs with fewer k-points, on the structure relaxed from parallel spins. With the full k-points, and relaxed only where that promised a gain, this state lies 2.1 meV per magnetic atom below parallel spins. Relaxing this order promised next to no gain, so its structure is the one to which the parallel start relaxed. The list leaves out the state without moments, which lies at +12.1. The atoms that count as magnetic here are 1/3 of the Sc."]}}